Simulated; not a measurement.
{"material": "AlN with Sr on 25% of the cation sites and Zr on 25% of the cation sites, stress-free", "wanted": "its permittivity, stiffness and piezoelectric constants", "series": ["AlN with 12 X on cation sites and 12 Zr on cation sites, in a cell of 48 formula units, stress-free: the element X changes", "AlN with 12 Sr on cation sites and 12 X on cation sites, in a cell of 48 formula units, stress-free: the element X changes", "AlN with n Sr on cation sites and n Zr on cation sites, in a cell of 48 formula units, stress-free: the number n changes"], "method": "Plane-wave PAW DFT in our DFT code, at 0 K, in a neutral periodic cell of 48 formula units, Al24Sr12Zr12N48, with a smooth cutoff centred at 570 eV (510 in HSE06). Structures were searched with the learned potential PET-MAD, and relaxed on the forces of r²SCAN+rVV10. The cations are in one fixed quasi-random arrangement. The cell's a and c are relaxed, and it keeps its hexagonal shape. Values in r²SCAN, PBEsol, LDA and HSE06 are each relaxed again in that functional, on its own lattice. Gaps are between the last filled and the first empty level on four k-points that include Γ, after a search for lower electronic states. Optical permittivities and Born charges are by perturbation theory, on k-points that our DFT code refines. The ions' harmonic response, the stiffness and the Berry phases are by finite differences on the k-point (¼, ¼, ¼), and in HSE06 on those four points.", "definitions": "Permittivities are relative and at fixed strain, stiffnesses are at fixed field, and piezoelectric constants are the proper ones. All are those of one domain, with no part from moving walls, hopping defects or a change of phase. Axis 3 is c, from a cation to the anion that it bonds along c, and the tensors are averaged about it. d33f = e33/C33 and e31f = e31 − e33·C13/C33 are a clamped film's, kt² = e33²/(e33² + ε₀·ε33·C33), and the sound speed is the longitudinal one at open circuit. The effective polar frequency is that at which one vibration with all the Born charges' strength would give the ions' part of the permittivity. The shifts are means along axis 3, for a field or a strain along it, and linearity is tested only there. Coordinations are Hoppe's effective ones.", "known_errors": ["Mean errors of r²SCAN+rVV10 against measurements at room temperature, with marks that were set beforehand: undoped wurtzites' stiffness, 5% on 15 values (mark 10%); undoped wurtzites' piezoelectric constants, 17% on 6 values (mark 20%); undoped wurtzites' static permittivity, 8% on 5 values (mark 15%); AlScN's stiffness, 5% on 14 values (mark 10%) and 8% on 6 changes with doping (mark 50%); AlScN's piezoelectric constants e, 10% on 11 values (mark 20%) and 22% on 2 changes with doping (mark 50%); AlScN's piezoelectric constants d, 13% on 7 values (mark 30%); d33 in wurtzite alloys other than AlScN, 57% on 4 values (mark 30%), which misses; their gain in d33, 37% on 6 changes with doping (mark 50%); AlN alloys' coupling, 36% on 7 values (mark 30%) and 65% on 2 changes with doping (mark 50%), which misses; AlN alloys' sound speed, 6% on 5 values (mark 7%) and 20% on 3 changes with doping (mark 50%); AlN alloys' static permittivity, 19% on 8 values (mark 20%); wurtzites' optical permittivity, 12% on 11 values (mark 10%) and 37% on 5 changes with doping (mark 50%), which misses.", "For AlN and its alloys alone, the sizes were off by these amounts: static permittivity −35 to +15% (9 values); constants e −13 to +24% (14 values); constants d −22 to +28% (9 values); coupling −4 to +94% (7 values); stiffness −16 to +14% (19 values); optical permittivity −6 to −3% (3 values).", "Most alloys' measured values are films' or resonators', and laboratories differ by up to about half, so that error may not all be the method's. Strained films, GaN's piezoelectric constants and hosts other than AlN, GaN and ZnO weren't checked against measurements.", "Against denser k-meshes, in three alloys, the semilocal permittivities, stiffnesses and e33 moved by 0.2% at most, and the shears' e by under 2%.", "In 8 polar cells VASP, along our DFT code's patterns of shifts, differed on average by 12.6% in the ions' part of ε33, 1.2% in e33 and 0.3% in C33.", "In 12 nitride alloys, the standard deviation between two or three quasi-random arrangements was 0 to 8% in e33, 1 to 12% in d33f and 0 to 5% in ε33."], "phases": {"wurtzite": {"static_permittivity_33": {"r²SCAN+rVV10": 15.96, "r²SCAN": 15.98, "PBEsol": 17.08, "LDA": 16.82, "HSE06": 15.85}, "static_permittivity_11": {"r²SCAN+rVV10": 12.84, "r²SCAN": 12.8, "PBEsol": 13.5, "LDA": 13.39, "HSE06": 12.43}, "optical_permittivity_33": {"r²SCAN+rVV10": 5.72, "r²SCAN": 5.66, "PBEsol": 6.36, "LDA": 6.36, "HSE06": 5.34}, "optical_permittivity_11": {"r²SCAN+rVV10": 5.65, "r²SCAN": 5.59, "PBEsol": 6.25, "LDA": 6.26, "HSE06": 5.25}, "e33_C_per_m2": {"r²SCAN+rVV10": 1.99, "r²SCAN": 1.88, "PBEsol": 2.02, "LDA": 2.08, "HSE06": 1.86}, "e31_C_per_m2": {"r²SCAN+rVV10": -0.44, "r²SCAN": -0.41, "PBEsol": -0.46, "LDA": -0.49, "HSE06": -0.42}, "e15_C_per_m2": {"r²SCAN+rVV10": -0.35, "r²SCAN": -0.33, "PBEsol": -0.38, "LDA": -0.4, "HSE06": -0.32}, "d33_pm_per_V": {"r²SCAN+rVV10": 27.4, "r²SCAN": 25.7, "PBEsol": 32.8, "LDA": 28.1, "HSE06": 25.7}, "d31_pm_per_V": {"r²SCAN+rVV10": -9.6, "r²SCAN": -9.1, "PBEsol": -11.7, "LDA": -10.1, "HSE06": -9.1}, "d15_pm_per_V": {"r²SCAN+rVV10": -5.5, "r²SCAN": -5.2, "PBEsol": -6.2, "LDA": -6.3, "HSE06": -5.0}, "d33f_pm_per_V": {"r²SCAN+rVV10": 14.23, "r²SCAN": 13.41, "PBEsol": 15.63, "LDA": 14.32, "HSE06": 13.24}, "e31f_C_per_m2": {"r²SCAN+rVV10": -1.8, "r²SCAN": -1.69, "PBEsol": -1.95, "LDA": -1.9, "HSE06": -1.69}, "thickness_coupling_kt2_percent": {"r²SCAN+rVV10": 16.7, "r²SCAN": 15.1, "PBEsol": 17.3, "LDA": 16.7, "HSE06": 15.0}, "C33_GPa": {"r²SCAN+rVV10": 140, "r²SCAN": 140, "PBEsol": 129, "LDA": 145, "HSE06": 141}, "C11_GPa": {"r²SCAN+rVV10": 204, "r²SCAN": 203, "PBEsol": 195, "LDA": 204, "HSE06": 206}, "C12_GPa": {"r²SCAN+rVV10": 116, "r²SCAN": 112, "PBEsol": 111, "LDA": 119, "HSE06": 112}, "C13_GPa": {"r²SCAN+rVV10": 96, "r²SCAN": 95, "PBEsol": 95, "LDA": 99, "HSE06": 96}, "C44_GPa": {"r²SCAN+rVV10": 64, "r²SCAN": 63, "PBEsol": 60, "LDA": 63, "HSE06": 65}, "sound_speed_along_c_km_per_s": {"r²SCAN+rVV10": 6.18, "r²SCAN": 6.16, "PBEsol": 5.95, "LDA": 6.21, "HSE06": 6.15}, "gap_eV": {"r²SCAN+rVV10": 1.62, "r²SCAN": 1.65, "PBEsol": 1.31, "LDA": 1.26, "HSE06": 2.41}, "lattice_constants_A": {"r²SCAN+rVV10": [3.469, 5.248], "r²SCAN": [3.473, 5.276], "PBEsol": [3.467, 5.237], "LDA": [3.442, 5.172], "HSE06": [3.468, 5.262]}, "what_explains_them_in_r²SCAN+rVV10": {"c_over_a": 1.513, "mean_u": 0.3982, "least_and_most_buckling_of_a_column_A": [0.03, 0.87], "volume_per_cation_site_A3": 27.34, "density_g_per_cm3": 4.386, "by_element": {"Al": {"coordination": 3.8, "bond_A": 1.915, "bader_charge_e": 2.47, "born_charge_11_33_e": [2.69, 2.81], "shift_against_N_pm_per_MV_per_cm": 0.44, "shift_against_N_pm_per_percent_of_strain": 1.15}, "Sr": {"coordination": 4.3, "bond_A": 2.504, "bader_charge_e": 1.43, "born_charge_11_33_e": [2.33, 2.38], "shift_against_N_pm_per_MV_per_cm": 0.71, "shift_against_N_pm_per_percent_of_strain": 2.14}, "Zr": {"coordination": 3.8, "bond_A": 2.079, "bader_charge_e": 2.23, "born_charge_11_33_e": [3.83, 3.87], "shift_against_N_pm_per_MV_per_cm": 0.48, "shift_against_N_pm_per_percent_of_strain": 1.04}, "N": {"coordination": 2.9, "bond_A": 1.966, "bader_charge_e": -2.15, "born_charge_11_33_e": [-2.89, -2.97]}}, "largest_shear_stress_that_the_held_shape_leaves_GPa": 2.6, "effective_polar_frequency_11_33_per_cm": [455, 391], "ions'_part_of_the_permittivity_33": {"linear": 10.24, "between fields of ±1 MV/cm": 10.24}, "with_the_ions_clamped": {"e33_C_per_m2": -0.51, "C33_GPa": 310}, "ions'_part_of_e33_C_per_m2": {"linear": 2.5, "between strains of ±0.5%": 2.48}}}}, "changes": {"from": "AlN, stress-free", "the wurtzite phase's static permittivity along c": {"r²SCAN+rVV10": 6.81, "r²SCAN": 6.81, "PBEsol": 7.29, "LDA": 7.29, "HSE06": 6.7, "methods_agree_on_the_sign": "yes"}, "the wurtzite phase's e33, in C/m²": {"r²SCAN+rVV10": 0.48, "r²SCAN": 0.42, "PBEsol": 0.43, "LDA": 0.44, "HSE06": 0.33, "methods_agree_on_the_sign": "yes"}, "the wurtzite phase's d33 with its plane clamped, in pm/V": {"r²SCAN+rVV10": 10.31, "r²SCAN": 9.6, "PBEsol": 11.15, "LDA": 9.89, "HSE06": 9.22, "methods_agree_on_the_sign": "yes"}, "the wurtzite phase's thickness coupling kt², in %": {"r²SCAN+rVV10": 9.9, "r²SCAN": 8.7, "PBEsol": 9.7, "LDA": 8.8, "HSE06": 7.9, "methods_agree_on_the_sign": "yes"}, "the wurtzite phase's C33, in GPa": {"r²SCAN+rVV10": -244, "r²SCAN": -244, "PBEsol": -225, "LDA": -226, "HSE06": -240, "methods_agree_on_the_sign": "yes"}}, "r²SCAN+rVV10_structure_of_the_wurtzite_phase": {"cell_A": [[10.406, 0.0, 0.0], [0.0, 12.016, 0.0], [0.0, 0.0, 10.495]], "fractional_positions": {"Al": "0.0093 0.9988 0.9971; 0.1626 0.2357 0.9959; 0.0057 0.0246 0.4999; 0.1376 0.2654 0.5125; 0.9809 0.1798 0.7494; 0.1341 0.4068 0.7473; 0.9802 0.6483 0.2685; 0.9779 0.4945 0.5167; 0.9913 0.6531 0.7399; 0.3400 0.1847 0.2666; 0.4999 0.4284 0.2727; 0.4750 0.2783 0.4784; 0.5356 0.9182 0.2752; 0.5364 0.9080 0.7556; 0.8110 0.2552 0.9691; 0.6958 0.9910 0.4983; 0.8428 0.2436 0.5105; 0.6665 0.1652 0.7192; 0.8255 0.4135 0.7426; 0.6680 0.4927 0.0018; 0.8437 0.8998 0.2731; 0.6755 0.4930 0.5120; 0.8364 0.7328 0.5115; 0.6851 0.6515 0.7510", "Sr": "0.9650 0.1569 0.2206; 0.1577 0.3894 0.2458; 0.1834 0.9645 0.2381; 0.1510 0.9241 0.7484; 0.3749 0.0107 0.9851; 0.3714 0.0213 0.5069; 0.3290 0.1726 0.7293; 0.5129 0.3962 0.7459; 0.3172 0.4866 0.9847; 0.3175 0.6872 0.7574; 0.7263 0.0159 0.9990; 0.8400 0.7638 0.9897", "Zr": "0.9793 0.4942 0.9809; 0.1487 0.7573 0.0326; 0.1392 0.7587 0.4793; 0.5146 0.2603 0.0244; 0.5212 0.7443 0.0069; 0.3343 0.6689 0.2498; 0.3076 0.4938 0.5090; 0.5173 0.7456 0.5131; 0.6403 0.1415 0.2691; 0.8089 0.4027 0.2472; 0.6763 0.6631 0.2624; 0.8490 0.9176 0.7094", "N": "0.9567 0.9658 0.1622; 0.1904 0.1940 0.1683; 0.9993 0.1808 0.4487; 0.1302 0.4243 0.4717; 0.9779 0.0421 0.6685; 0.1203 0.2632 0.6907; 0.9868 0.1638 0.9437; 0.1187 0.3865 0.9442; 0.9565 0.5057 0.1833; 0.1413 0.7212 0.2336; 0.9717 0.6428 0.4477; 0.1467 0.9294 0.4679; 0.9817 0.4940 0.7051; 0.1178 0.7365 0.6641; 0.0308 0.6545 0.9203; 0.1665 0.9203 0.9915; 0.4295 0.0442 0.2507; 0.4916 0.2742 0.2460; 0.3049 0.2328 0.4415; 0.5109 0.4335 0.4587; 0.3759 0.9652 0.7362; 0.5287 0.2217 0.6273; 0.3410 0.2241 0.9489; 0.5237 0.4162 0.9797; 0.3507 0.5069 0.2392; 0.5151 0.7632 0.2165; 0.3298 0.6743 0.4633; 0.5535 0.9000 0.4524; 0.2925 0.4820 0.7024; 0.5461 0.7476 0.7023; 0.3291 0.6950 0.0157; 0.5634 0.8873 0.9337; 0.6917 0.9762 0.2324; 0.7649 0.2506 0.1503; 0.7198 0.1423 0.4403; 0.8247 0.4065 0.4492; 0.6750 0.0028 0.6844; 0.8250 0.2577 0.6918; 0.6568 0.1921 0.8998; 0.8108 0.4103 0.9304; 0.6540 0.4981 0.1978; 0.8403 0.7428 0.2292; 0.6814 0.6511 0.4569; 0.8501 0.8996 0.4648; 0.6953 0.5070 0.6844; 0.8362 0.7283 0.6954; 0.6624 0.6357 0.9372; 0.9015 0.9272 0.8869"}}, "run_times": ["one phase's search with PET-MAD, and its r²SCAN+rVV10 relaxations in our DFT code, 2 runs (96 atoms): 225 to 368 s each on 8 vCPUs (AMD EPYC).", "r²SCAN+rVV10 relaxations and responses to fields and strains, for 1 phase, in our DFT code (96 atoms): 1,370 s on 16 vCPUs (AMD EPYC).", "the phases relaxed again in r²SCAN, in our DFT code, with steps from PET-MAD (96 atoms): 141 s on 8 vCPUs (Intel Xeon).", "r²SCAN relaxations and responses to fields and strains, for 1 phase, in our DFT code (96 atoms): 892 s on 16 vCPUs (AMD EPYC).", "the phases relaxed again in PBEsol, in our DFT code, with steps from PET-MAD (96 atoms): 182 s on 8 vCPUs (Intel Xeon).", "PBEsol relaxations and responses to fields and strains, for 1 phase, in our DFT code (96 atoms): 641 s on 16 vCPUs (AMD EPYC).", "the phases relaxed again in LDA, in our DFT code, with steps from PET-MAD (96 atoms): 152 s on 8 vCPUs (Intel Xeon).", "LDA relaxations and responses to fields and strains, for 1 phase, in our DFT code (96 atoms): 740 s on 16 vCPUs (Intel Xeon).", "HSE06 relaxations and responses to fields and strains, for 1 phase, in our DFT code (96 atoms): 6,784 s on 16 vCPUs (AMD EPYC)."]}